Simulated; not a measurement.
{"formula": "BiNi2Te3", "space_group": "P-3m1", "property": "optical response and colour of a metal", "method": {"name": "r²SCAN+rVV10", "program": "dft", "known_error": "In our tests on 21 metals, its reflectance near 633 nm missed the measured one by 4 percentage points in the median, but by 19 to 28 in copper, TiN and AuAl₂, and in an earlier test by 38 in VN."}, "notes": ["The spectrum is that of independent particles, without local fields or spin–orbit coupling. The free electrons' damping isn't calculated, but taken as 0.1 eV. The transitions between bands are smeared by 0.1 eV, and their lifetimes, which would smooth peaks and dips, are left out.", "A reflectance is a flat surface's at normal incidence, and the colour is that of its mirror reflection in daylight. They and ε are means over polarisations. The film is free-standing and has that mean ε, and the sunlight is AM1.5G. The sphere is far smaller than the wavelength, and a value for a range is a mean over photon energy.", "The lowest plasmon is taken as the first energy at which ε₁ rises through zero with an ε₂ under 2, or under 5 if that zero is sharp. The strongest peak of energy loss can lie far higher. Over 8 eV ε₁ often grazes zero, so the plasmon can be many eV wide, and another zero could have counted. Its energy hasn't been tested against measurement."], "structure": {"cell": {"a": 7.719, "c": 5.37}, "sites": [["Bi", "2d", "1/3", "2/3", 0.2796], ["Ni", "1a", 0, 0, 0], ["Ni", "3e", 0.5, 0, 0], ["Te", "6i", 0.1714, 0.8286, 0.7654]], "relaxed_in": "r²SCAN+rVV10", "starting_structure": "a calculated one from the Alexandria database"}, "values": {"unscreened_plasma_energy_of_free_electrons_eV": 4.23, "least_unscreened_plasma_energy_over_polarisations_eV": 3.39, "polarisation_of_plasmon_and_onset": "across c", "lowest_plasmon_eV": 17.5, "interband_onset_eV": null, "reflectance_percent": {"450 nm": 57, "550 nm": 62, "633 nm": 64, "650 nm": 63}, "permittivity_at_633_nm": {"ε1": -8.6, "ε2": 22}, "interband_ε2": {"0.5 eV": 87, "0.75 eV": 52, "1 eV": 45, "1.25 eV": 30, "1.5 eV": 25, "2 eV": 20, "3 eV": 10, "5 eV": 5.9}, "plasmonic_quality_−ε1/ε2_at_633_nm": 0.4, "colour_CIELAB": {"L*": 83, "a*": 0, "b*": 5, "C*": 5}, "sunlight_absorbed_by_an_opaque_piece_percent": 34, "daylight_through_a_10_nm_film_percent": 24, "width_of_hyperbolic_range_eV": 0.0, "absorption_of_a_small_sphere_in_water_um2_per_um3": {"400 to 700 nm": 18, "700 to 1350 nm": 4.5}, "mean_interband_ε2_from_800_to_2500_nm": 43}, "ground_state": {"method": "r²SCAN+rVV10", "program": "dft", "energy_above_hull_meV_per_atom": 16, "magnetic_order": "none"}, "notes_on_the_results": {"notes": ["The free electrons' plasma energy is 4.23 eV (4.6 across c and 3.4 along c). The plasmon is given for light polarised across c, where the crystal conducts best. That polarisation's ε₁ first rises through zero at 5.43 eV, but with an ε₂ of 5.5 that is too damped to count as a plasmon. The lowest zero that is sharp, or has little loss, is the plasmon at 17.50 eV.", "For light polarised across c, the ε₂ of the transitions between bands is already over 1 at 0.3 eV, the lowest energy that is looked at, so no onset is given. A clear window, in which it stays under 1 just above the plasmon, is looked for only where the plasmon lies under 5 eV.", "At 633 nm, depending on the polarisation, it reflects 65% across c and 61% along c, a contrast of 4 points.", "The absorption of a small sphere of it in water has no strong, clear peak between 0.5 and 5 eV, but rises to 76 μm² per μm³ by 5 eV. The sphere's plasmon needs ε₁ near −3.5 and a small ε₂.", "From 5.43 eV to 5.65 eV, ε₁ is negative for one polarisation and positive for another. But to count as hyperbolic it has to be larger in size than ε₂ in both, and no such range is 0.05 eV wide. Within that stretch it comes nearest at 5.56 eV, where ε is 0.15 + 5.9i across c and −3.0 + 4.4i along c.", "The remaining notes are on the crystal's structure and ground state.", "The crystal lies 16 meV per atom above another structure of this formula, one built by analogy with a form of Ni₂Te₃Se, in space group C2/m."]}, "run_times": {"this_property": ["r²SCAN+rVV10 single point with independent-particle optics (12 atoms, 243 k-points, 198 bands, k·p interpolation between the k-points): 2.6 min on 4 vCPUs (AMD EPYC)."]}}